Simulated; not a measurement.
{"series": "N2H4* + Br* → NH2NH* + HBr*, on the clean faces of conductors", "what_changes": "the face", "about": "These values are gathered from the members' own records, and the series may have further members that aren't given here. A pair of members is compared in the methods that have both. The methods disagree on it if two put it in opposite orders, each by more than any stated margin, and it's otherwise too close to tell if one is within that margin. Signs are counted likewise. A percentage is null where the mean size is within the margin. Agreement between methods doesn't show that they're right.", "quantities": [{"quantity": "the barrier, as the rise from the reactants to the highest of them, the top and the products, in eV"}, {"quantity": "the reaction's energy, in eV", "methods_and_checks": ["Plane-wave PAW DFT. rev-vdW-DF2 made the structures and vibrations, from starts that learned potentials proposed, and r²SCAN+rVV10, optB88-vdW and RPBE are single points on those structures. optB88-vdW is close kin to rev-vdW-DF2, so their agreement shows little, and RPBE has no dispersion, so it binds large fragments too weakly. A star marks what is adsorbed. Each fragment is alone in its cell on a clean face, where a film that grows is crowded and rough. Energies are electronic, with no zero-point energy unless they say so. Against 9 binding energies of H, O and small molecules on Ru, Rh and Ir, derived from measurements, the mean absolute error was 0.33 eV (29% of the mean size) in rev-vdW-DF2, 0.49 (43%) in r²SCAN+rVV10, 0.33 (29%) in optB88-vdW and 0.29 (25%) in RPBE. In rev-vdW-DF2, all of them were too strong. RPBE's error is mostly that of NH₃ and two alkanes, which it binds too weakly or not at all. In rev-vdW-DF2, 7 differences between them of over 0.2 eV (0.61 on average) were 25% off, and 100% had the right sign. So rev-vdW-DF2 missed our pass mark (0.2 eV and 25%, with differences under 50% off and 85% right in sign). Trends between faces are barely tested. No measured case had a halogen, a precursor or a large ligand, or was on Mo or a compound."], "members": [{"member": "Mo(110)", "rev-vdW-DF2": 1.31, "r²SCAN+rVV10": 1.44, "optB88-vdW": 1.31, "RPBE": 1.36}, {"member": "Mo(111)", "rev-vdW-DF2": 1.34, "optB88-vdW": 1.34, "RPBE": 1.3}, {"member": "Mo(321)", "rev-vdW-DF2": 1.59, "r²SCAN+rVV10": 1.74, "optB88-vdW": 1.62, "RPBE": 1.74}, {"member": "W(110)", "rev-vdW-DF2": 1.17, "r²SCAN+rVV10": 1.31, "optB88-vdW": 1.14, "RPBE": 1.12}, {"member": "β-Mo₂N(001)", "rev-vdW-DF2": 1.56, "r²SCAN+rVV10": 1.67, "optB88-vdW": 1.53, "RPBE": 1.46}, {"member": "ε-TaN(10-11)", "rev-vdW-DF2": 1.25, "r²SCAN+rVV10": 1.4, "optB88-vdW": 1.28, "RPBE": 1.36}]}]}